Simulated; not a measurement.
{"formula": "SbSI", "space_group": "Pnma", "property": "electric field gradients and quadrupole couplings", "method": {"name": "r²SCAN+rVV10", "program": "dft", "known_error": "In our tests on 74 crystals, 83 quadrupole couplings of various elements lay typically 10% from the measured ones, and within 25% four times in five, though small ones can be far off."}, "notes": ["The gradients are for atoms at rest. Vzz is the tensor's principal value of largest size. A coupling is the size of eQVzz/h, for the isotope's tabulated quadrupole moment Q (Stone, IAEA, INDC(NDS)-0833, 2021).", "Spin–orbit coupling is left out, which can move the gradients at and beside Sb and I. In our tests it moved some heavy elements' by next to nothing, and Bi's in Bi₂Se₃ by over half.", "The remaining notes are on the crystal's structure and ground state.", "The gap in r²SCAN+rVV10 is typically 20 to 30% too narrow, by our tests.", "With spin–orbit coupling a gap in r²SCAN+rVV10 is usually too narrow, so it needn't be nearer the real one than the gap without."], "caution": "Some of these results are doubtful; see the notes after them.", "values": {"sites": {"Sb": {"Vzz_1e21_V_per_m2": -17.0, "asymmetry": 0.16, "isotope": "121Sb", "quadrupole_coupling_size_MHz": 223, "highest_NQR_line_MHz": 66.4}, "S": {"Vzz_1e21_V_per_m2": -5.73, "asymmetry": 0.86, "isotope": "33S", "quadrupole_coupling_size_MHz": 9.62, "highest_NQR_line_MHz": 5.38}, "I": {"Vzz_1e21_V_per_m2": -28.3, "asymmetry": 0.77, "Vzz_axis": "at 84° to its shortest bond (to Sb)", "isotope": "127I", "quadrupole_coupling_size_MHz": 471, "highest_NQR_line_MHz": 130}}}, "structure": {"cell": {"a": 10.133, "b": 4.073, "c": 9.502}, "sites": [["Sb", "4c", 0.1377, 0.25, 0.0814], ["S", "4c", 0.0247, 0.25, 0.8486], ["I", "4c", 0.1668, 0.25, 0.4488]], "relaxed_in": "r²SCAN+rVV10", "starting_structure": "a calculated one from the Materials Project"}, "ground_state": {"method": "r²SCAN+rVV10", "program": "dft", "energy_above_hull_meV_per_atom": 37, "magnetic_order": "none"}, "notes_on_the_results": {"notes": ["By Löwdin's projections, I's p orbital along the axis of Vzz holds 1.89 electrons, and the two across it 1.68 each on average. These counts move charge from anions to cations, so they compare only between sites with like neighbours, and to about 0.03 electron. In our tests such counts followed large changes of a gradient, but not always those of about 10%.", "Where the asymmetry is near 1, Vzz's sign and axis say little.", "The remaining notes are on the crystal's structure and ground state.", "The crystal lies 37 meV per atom above another structure of this formula, a measured one (COD 1537520) in space group Pnma too, whose strongest bonds, judged by their lengths, form chains."]}, "run_times": {"this_property": ["r²SCAN+rVV10 single point with electric field gradients (12 atoms, 108 k-points): 23 s on 4 vCPUs (AMD EPYC).", "r²SCAN+rVV10 single point (12 atoms, 108 k-points): 35 s on 4 vCPUs (AMD EPYC).", "Together these used 3.9 vCPU-minutes."]}}